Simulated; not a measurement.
{"formula": "Pb5(PO4)3F", "space_group": "P6_3/m", "property": "effective masses", "method": {"name": "r²SCAN without spin–orbit coupling or phonons, as the bare bands' conductivity masses, averaged over each edge's carriers at 300 K", "program": "The DFT code and BoltzTraP2 26.3.1"}, "notes": ["A carrier's mass is the harmonic mean over directions.", "The distance to the next band is the least at one k-point, among the states within 0.1 eV of the edge.", "Spin–orbit coupling on its heavy atoms can change the masses markedly.", "Coordinates of k are in the reciprocal axes of the conventional cell.", "The remaining notes are on the crystal's structure and ground state.", "The gap in r²SCAN is typically 20 to 30% too narrow, by our tests.", "With spin–orbit coupling a gap in r²SCAN is usually too narrow, so it needn't be nearer the real one than the gap without."], "caution": "Some of these results are doubtful; see the notes after them.", "values": {"electron_mass_mₑ": 1.5, "electron_masses_by_direction_mₑ": {"in the ab plane": 1.7, "along c": 1.3}, "electron_density_of_states_mass_mₑ": 4.0, "effective_density_of_conduction_states_at_300_K_per_cm3": 2e+20, "conduction_bottom_at": "near k = (0.3, 0, 0)", "distance_to_the_next_conduction_band_eV": 0.0, "hole_mass_mₑ": 4.9, "hole_masses_by_direction_mₑ": {"in the ab plane": 16, "along c": 2.1}, "hole_density_of_states_mass_mₑ": 7.7, "effective_density_of_valence_states_at_300_K_per_cm3": 5.4e+20, "valence_top_at": "A", "distance_to_the_next_valence_band_eV": 0.0}, "structure": {"cell": {"a": 9.896, "c": 7.41}, "sites": [["Pb", "4f", "1/3", "2/3", 0.0033], ["Pb", "6h", 0.2491, 0.0008, 0.25], ["P", "6h", 0.403, 0.3706, 0.25], ["O", "6h", 0.1444, 0.6603, 0.25], ["O", "6h", 0.5362, 0.121, 0.25], ["O", "12i", 0.0858, 0.3486, 0.5822], ["F", "2a", 0, 0, 0.25]], "relaxed_in": "r²SCAN", "starting_structure": "a calculated one from the Materials Project"}, "ground_state": {"method": "r²SCAN", "program": "dft", "energy_above_hull_meV_per_atom": 0, "magnetic_order": "none"}, "notes_on_the_results": {"notes": ["Two bands meet at the valence top, to within 5 meV.", "The remaining notes are on the crystal's structure and ground state.", "The ground state's band edges weren't searched for again with spin–orbit coupling, so its gap with that may be too wide."], "on_the_method": {"known_error": "We have no test on bands as narrow as its holes', whose masses depend strongly on the functional, and whose real carriers often hop as small polarons."}}, "run_times": {"this_property": ["r²SCAN single point with band energies, 5 runs (42 atoms, 3×3×3 k-mesh): from 14 s (bands at 20 k-points) to 88 s (bands at 320 k-points) on 16 vCPUs (AMD EPYC), summing to 5.0 min.", "r²SCAN single point with band energies (42 atoms, 3×3×3 k-mesh, bands at 1 k-point): 24 s on 4 vCPUs (AMD EPYC).", "BoltzTraP2, band interpolation and Boltzmann transport (42 atoms, 10 bands, 379 irreducible k-points): 4 s on 4 vCPUs (AMD EPYC).", "Together these used 83 vCPU-minutes."]}}